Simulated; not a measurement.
{"formula": "AgNi2O4", "space_group": "R-3m", "property": "plasma frequency and Fermi velocity", "method": {"name": "r²SCAN+U (U = 2.4 eV on Ni)", "program": "The DFT code and BoltzTraP2 26.3.1", "known_error": "In our tests on 28 metals, its plasma frequencies missed the measured ones by 13% in the median and were mostly too high, most of all in the magnets Fe and FeSn, at 1.7 and 2.6 times the measured."}, "notes": ["BoltzTraP2 interpolated the bands from 146 irreducible k-points. The sums over the Fermi surface are at 300 K, without spin–orbit coupling. The plasma frequency is Drude's, unscreened. All electrons are taken to have one mean free path λ, which isn't calculated. Correlations that make electrons heavier are left out.", "These figures depend on the U, and this method can leave a real Mott insulator metallic.", "These are the figures of the magnetic order that is given, and can change much with that order.", "The remaining notes are on the crystal's structure and ground state.", "r²SCAN+U can choose the wrong magnetic order, or give one to a crystal that really has none.", "With a U, an order of the d orbitals can distort a crystal far more than it really does."], "caution": "The crystal's structure or ground state is in some doubt; see the notes after the results.", "structure": {"cell": {"a": 6.025, "c": 14.41}, "sites": [["Ag", "6c", 0, 0, 0.3766], ["Ni", "3a", 0, 0, 0], ["Ni", "9d", 0.5, 0, 0.5], ["O", "6c", 0, 0, 0.2287], ["O", "18h", 0.1382, 0.8618, 0.0847]], "relaxed_in": "r²SCAN+U (U = 2.4 eV on Ni)", "starting_structure": "a calculated one from the Open Quantum Materials Database"}, "values": {"plasma_frequency_eV": 1.88, "rms_fermi_velocity_1e5_m_per_s": 1.91, "resistivity_times_mean_free_path_1e-16_ohm_m2": 29.0, "lowest_plasma_frequency_eV": 1.85, "highest_plasma_frequency_eV": 1.9, "resistivity_times_mean_free_path_along_best_axis_1e-16_ohm_m2": 28.3, "resistivity_times_mean_free_path_along_worst_axis_1e-16_ohm_m2": 30.4, "spin_polarisation_of_current_percent": 100}, "ground_state": {"method": "r²SCAN+U", "program": "dft", "energy_above_hull_meV_per_atom": 90, "magnetic_order": "ferrimagnetic"}, "notes_on_the_results": {"notes": ["The plasma frequency is 1.90 eV in the ab plane and 1.85 along c, with a root mean square of 1.88.", "The resistivity times λ is 28.3 × 10⁻¹⁶ Ω m² in the ab plane and 30.4 along c, with a harmonic mean of 29.0.", "The mean plasma frequency is 1.88 eV for the majority spin and 0.00 eV for the minority spin, which add in squares. In these sums the two spins have 0.40 and 0.00 states per eV and atom. With one relaxation time, the current's spin polarisation is 100%, in favour of the majority spin.", "The remaining notes are on the crystal's structure and ground state.", "The crystal's relaxation began in space group Fd-3m with 14 atoms in the primitive cell, and didn't keep that symmetry.", "Another structure of this formula, one from our own calculations in space group P2/m, lies 38 meV per atom below the crystal.", "The crystal comes out as a metal with its U, which suits insulators: a U favours moments, and an order of charges or orbitals that would open a gap can be missed."]}, "run_times": {"this_property": ["r²SCAN+U single point with band energies, 3 runs (14 atoms, 676 k-points, spin-polarised): from 18 s (bands at 65 k-points) to 44 s (bands at 320 k-points) on 16 vCPUs (AMD EPYC), summing to 84 s.", "BoltzTraP2, band interpolation and Boltzmann transport, 2 runs (14 atoms): 6 s (11 bands, 65 irreducible k-points) and 7 s (12 bands, 146 irreducible k-points) on 4 vCPUs (AMD EPYC).", "Together these used 23 vCPU-minutes."]}}